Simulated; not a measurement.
{"formula": "Sr3CaPt", "space_group": "C2/c", "property": "orbital make-up of the electronic states", "method": {"name": "r²SCAN+rVV10, with Löwdin's projections of the states", "program": "our DFT code", "known_error": "In our tests on 61 crystals, our DFT code and VASP agreed within 0.05 eV on a centre and 1 point on a share nine times in ten, but another choice of orbitals often changes a share by 10 to 60% of itself, and typically moves a centre by 0.1 eV, or by 0.3 for an early metal's d and 0.7 for a metal's p."}, "notes": ["Our DFT code projects the states on free atoms' orbitals, made orthogonal by Löwdin's method, and our own script averages over energy, so counts and shares are approximate.", "A shell's centre is the mean energy of the middle 80% of its filled states, over all its element's atoms, and its marks are the means around their 10% and 90% points. Its count includes its share of the bonds, so a formally empty shell has one too.", "Energies are from the Fermi level, and states are counted down to −12 eV. A shell may have gaps between its marks, so its centre is a mean and needn't be a level. Weight in a distant band can pull a mark far out, and the centre too.", "Densities of states are of both spins, and are converged to about 5%, except beside narrow peaks and in dips. Those at the Fermi level are averaged over about 0.1 eV, so beside a steep edge they take in its tail.", "The rest of the states lies in shells that aren't named, such as most elements' outer s, or in no orbital, as between the atoms. Most metals' empty p shells aren't projected on, so their neighbours' counts and shares take in part of that weight.", "The empty d shells of Sr and Ca are projected on for the shares, and not for the counts.", "The d shells of Sr and Ca are wide enough to take in part of the neighbours' states, so their weight at the Fermi level can be too high.", "These states are calculated without spin–orbit coupling, which would split Pt 5d."], "values": {"filled_shells": {"Pt 5d": {"electrons_per_atom": 9.6, "centre_eV": -3.13, "lower_mark_eV": -3.3, "upper_mark_eV": -2.9}}, "states_at_the_fermi_level_per_eV_per_atom": 0.55, "mean_states_per_eV_per_atom_in_ranges_from_the_fermi_level": {"−1.5 to 0 eV": 0.59, "−0.3 to 0 eV": 0.58, "0 to 0.3 eV": 0.71, "0 to 1.5 eV": 1.07}, "shares_at_the_fermi_level_percent": {"Sr 4d": 57, "Ca 3d": 11, "Pt 5d": 1, "the rest": 31}, "states_at_the_fermi_level_per_eV_per_atom_of_its_element": {"Sr 4d": 0.53, "Ca 3d": 0.3, "Pt 5d": 0.04}}, "structure": {"cell": {"a": 14.49, "b": 8.485, "c": 14.483, "beta": 107.08}, "sites": [["Sr", "8f", 0.1233, 0.2409, 0.1263], ["Sr", "8f", 0.1244, 0.4897, 0.8763], ["Sr", "8f", 0.1266, 0.252, 0.624], ["Ca", "8f", 0.1259, 0.0269, 0.8741], ["Pt", "4c", 0.25, 0.25, 0], ["Pt", "4e", 0, 0.7556, 0.25]], "relaxed_in": "r²SCAN+rVV10", "starting_structure": "a calculated one from the Alexandria database"}, "ground_state": {"method": "r²SCAN+rVV10", "program": "our DFT code", "energy_above_hull_meV_per_atom": 38, "magnetic_order": "none"}, "notes_on_the_results": {"notes": ["Within 1.5 eV of the Fermi level the density of states, per eV and atom and averaged over about 0.1 eV, is highest (1.41) at +1.45 eV. Within 1.5 eV of the Fermi level it is lowest (0.48) at −1.00 eV."]}, "run_times": {"this_property": ["Our DFT code, r²SCAN+rVV10 single point with density of states, 2 runs (20 atoms, 75 k-points, 405-point k-mesh for the density of states): 1.8 to 1.9 min each on 16 vCPUs (AMD EPYC).", "Of these, the runs added for the analysis of the shells (methods run: r²SCAN+rVV10) used 29 vCPU-minutes.", "Of these, the runs added for the analysis of the Fermi level (methods run: r²SCAN+rVV10) used 31 vCPU-minutes.", "A calculation may also rest on runs that weren't added for it."]}}